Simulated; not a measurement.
{"formula": "SrIn2(P2O7)2", "space_group": "C2/c", "property": "relaxed structure and formation energy", "method": {"name": "r²SCAN", "program": "dft", "known_error": "On oxides and halides in our tests, it missed measured formation enthalpies by 0.07 eV per atom and volumes by 1% on average. Its competing phases and elements may have used any of our builds. Put on one zero, their energies agreed within 0.13 meV per atom in nine of ten, but about one magnetic run in fifty ended in another state."}, "notes": ["A learned potential took the relaxation's first steps, and DFT finished it. No distortion of lower symmetry was looked for, except any that an order of spins or orbitals brings, so the crystal may be unstable against one.", "The hull is built from a list of measured and predicted phases of these elements, in the same method. Most of those were relaxed by a learned potential and then loosely by DFT, which in a few left the potential's cell as it was.", "A label such as P1 counts that element's sites, in the structure's order.", "Our list of phases has no other structure of this formula, so none was compared.", "The gap in r²SCAN is typically 20 to 30% too narrow, by our tests."], "values": {"formation_energy_eV_per_atom": -2.477, "energy_above_hull_meV_per_atom": 0, "cohesive_energy_eV_per_atom": 5.33, "band_gap_eV": 4.67, "gap_is_direct": false, "least_direct_gap_eV": 4.84, "density_g_per_cm3": 4.02, "volume_Å3_per_atom": 13.09, "magnetic_order": "none", "dimensions_of_bonding": 3, "is_polar": false, "nearest_neighbours_Å": {"P–O": 1.49, "In–O": 2.11, "Sr–O": 2.66}, "neighbours": {"Sr": "10 O at 2.66 to 2.93 Å", "In": "6 O at 2.11 to 2.20 Å [InO₆ octahedron, angles 78 to 101°]", "P1 and P2": "4 O at 1.49 to 1.61 Å", "O1, O2, O3, O4 and O5": "1 P at 1.52 to 1.53 Å, 1 In at 2.12 to 2.20 Å (P–O–In 118 to 133°) and 1 Sr at 2.66 to 2.93 Å", "O6": "2 P at 1.61 Å (123° apart)", "O7": "1 P at 1.49 Å and 1 In at 2.11 Å (P–O–In 165°)"}, "shortest_distances_of_other_pairs_Å": {"Sr–In": 4.0}, "lowest_mixture_of_other_formulas": [{"formula": "InPO4", "space_group": "Cmcm", "share_of_atoms": 0.476, "formation_energy_eV_per_atom": -2.253, "structure_is_from": "the Materials Project"}, {"formula": "Sr3P4O13", "space_group": "P-1", "share_of_atoms": 0.318, "formation_energy_eV_per_atom": -2.894, "structure_is_from": "the Materials Project"}, {"formula": "InP3O9", "space_group": "Cc", "share_of_atoms": 0.206, "formation_energy_eV_per_atom": -2.269, "structure_is_from": "the Materials Project"}], "energy_above_that_mixture_meV_per_atom": -17}, "structure": {"cell": {"a": 16.398, "b": 6.59, "c": 10.183, "beta": 92.24}, "sites": [["Sr", "4e", 0, 0.2194, 0.25], ["In", "8f", 0.1169, 0.2922, 0.6193], ["P", "8f", 0.0785, 0.302, 0.923], ["P", "8f", 0.1774, 0.0325, 0.3572], ["O", "8f", 0.0061, 0.1587, 0.9023], ["O", "8f", 0.0733, 0.4144, 0.0528], ["O", "8f", 0.0877, 0.4369, 0.803], ["O", "8f", 0.1261, 0.1955, 0.4214], ["O", "8f", 0.1405, 0.0055, 0.7186], ["O", "8f", 0.1613, 0.1723, 0.9383], ["O", "8f", 0.2331, 0.4281, 0.6344]], "relaxed_in": "r²SCAN", "before_relaxation": {"source": "a calculated one from the Open Quantum Materials Database", "space_group": "C2/c", "cell": {"a": 16.341, "b": 6.536, "c": 10.119, "beta": 92.15}, "sites": [["Sr", "4e", 0, 0.2164, 0.25], ["In", "8f", 0.1158, 0.2912, 0.62], ["P", "8f", 0.0786, 0.2999, 0.9243], ["P", "8f", 0.1786, 0.0342, 0.356], ["O", "8f", 0.007, 0.1503, 0.9012], ["O", "8f", 0.0714, 0.4097, 0.0564], ["O", "8f", 0.0873, 0.4406, 0.8049], ["O", "8f", 0.1273, 0.2003, 0.4202], ["O", "8f", 0.141, 0.0007, 0.7158], ["O", "8f", 0.1632, 0.1729, 0.9392], ["O", "8f", 0.231, 0.4309, 0.6365]]}}, "notes_on_the_results": {"notes": ["Through its 10 O, Sr shares edges with 4 In and 2 P, and corners with 2 In and 6 P. Through its 6 O, In shares edges with 2 Sr, and corners with 1 Sr and 6 P. Through its 4 O, P1 shares corners with 3 Sr, 3 In and 1 P (P–O–P 123°). Through its 4 O, P2 shares an edge with 1 Sr, and corners with 3 In and 1 P (P–O–P 123°).", "The formation energy is relative to fcc Sr (ferromagnetic in r²SCAN, unlike the real metal; the moments lower that metal by about 8 meV per Sr atom), tetragonal In, black P (measured enthalpies usually start from red P or else from white P, which lies higher) and O₂ molecules.", "The relaxed crystal is itself among the listed phases, one from OQMD.", "No moments survive from a start with parallel spins.", "The band gap is indirect, from the zone-boundary point k = (0.5, 0.5, 0) to Γ. The least direct gap lies at Γ. Here k is in the reciprocal axes of the conventional cell."]}, "run_times": {"relaxation_and_ground_state": ["The learned potential PET-MAD, first guess at the structure, which DFT may not use (42 atoms): 14 s on 4 vCPUs (AMD EPYC).", "r²SCAN single point, 2 runs (42 atoms): 16 s (72 k-points) and 17 s (24 k-points, spin-polarised) on 16 vCPUs (AMD EPYC).", "r²SCAN relaxation (42 atoms, 24 k-points, 5 steps): 18 s on 16 vCPUs (AMD EPYC).", "r²SCAN single point with band energies, 2 runs (42 atoms, 24 k-points): 16 s (bands at 27 k-points) and 33 s (bands at 57 k-points) on 16 vCPUs (AMD EPYC).", "Together these used 28 vCPU-minutes."]}}